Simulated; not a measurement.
{"formula": "Mg3IrCu2In3", "space_group": "P-62m", "property": "plasma frequency and Fermi velocity", "method": {"name": "r²SCAN", "program": "The DFT code and BoltzTraP2 26.3.1", "known_error": "In our tests on 28 metals, its plasma frequencies missed the measured ones by 13% in the median and were mostly too high, most of all in the magnets Fe and FeSn, at 1.7 and 2.6 times the measured."}, "notes": ["BoltzTraP2 interpolated the bands from 285 irreducible k-points. The sums over the Fermi surface are at 300 K, without spin–orbit coupling. The plasma frequency is Drude's, unscreened. All electrons are taken to have one mean free path λ, which isn't calculated. Correlations that make electrons heavier are left out."], "structure": {"cell": {"a": 7.647, "c": 3.185}, "sites": [["Mg", "3f", 0.2761, 0, 0], ["Ir", "1b", 0, 0, 0.5], ["Cu", "2c", "1/3", "2/3", 0], ["In", "3g", 0.6243, 0, 0.5]], "relaxed_in": "r²SCAN", "starting_structure": "a calculated one from the Alexandria database"}, "values": {"plasma_frequency_eV": 5.0, "rms_fermi_velocity_1e5_m_per_s": 7.21, "resistivity_times_mean_free_path_1e-16_ohm_m2": 15.8, "lowest_plasma_frequency_eV": 4.2, "highest_plasma_frequency_eV": 5.35, "resistivity_times_mean_free_path_along_best_axis_1e-16_ohm_m2": 14.3, "resistivity_times_mean_free_path_along_worst_axis_1e-16_ohm_m2": 20.1}, "ground_state": {"method": "r²SCAN", "program": "dft", "energy_above_hull_meV_per_atom": 73, "magnetic_order": "none"}, "notes_on_the_results": {"notes": ["The plasma frequency is 5.35 eV in the ab plane and 4.20 along c, with a root mean square of 5.00. On their own k-mesh, these sums have 0.33 states per eV and atom at the Fermi level.", "The resistivity times λ is 14.3 × 10⁻¹⁶ Ω m² in the ab plane and 20.1 along c, with a harmonic mean of 15.8."]}, "run_times": {"this_property": ["r²SCAN single point with band energies, 2 runs (9 atoms, 300 k-points): 25 s (bands at 56 k-points) and 36 s (bands at 132 k-points) on 4 vCPUs (Intel Xeon).", "r²SCAN single point with band energies, 3 runs (9 atoms, 300 k-points): from 14 s (bands at 320 k-points) to 40 s (bands at 285 k-points) on 16 vCPUs, summing to 74 s.", "BoltzTraP2, band interpolation and Boltzmann transport, 3 runs (9 atoms): from 11 s (5 bands, 56 irreducible k-points) to 14 s (6 bands, 285 irreducible k-points) on 4 vCPUs (AMD EPYC), summing to 39 s.", "Together these used 26 vCPU-minutes."]}}